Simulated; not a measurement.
{"film": "amorphous In–Ga oxide (In:Ga = 1:2)", "defect": "an oxygen vacancy", "method": "Plane-wave PAW DFT in VASP 6.6.1, with the potentials In_d, Ga_d_GW, Zn, O and H, at 450 eV, in a periodic amorphous cell of about 72 metal atoms, made self-consistent at the one k-point (¼, ¼, ¼). Each run begins with a rough one in PBEsol, which in a charged cell gives a BRMIX warning, as it starts from neutral atoms. Every run is a single point at a structure that r²SCAN relaxed in our DFT code, in a cell that a learned potential had quenched. A defect's structure is a minimum from a search about one site. It needn't be the lowest there, nor its charge the stable one. The cell has one defect for about 100 O, and a uniform background cancels any charge. Its O are matched to the perfect film's by the least movement, which also names any vacant site, and a distance from the defect is from the nearest of that site and its H. r²SCAN and LAK are meta-GGAs, and HSE06 is a screened hybrid. A hyperfine coupling, as ESR or ENDOR sees it, is between the cell's one unpaired electron and a nucleus, with the atoms at rest, scalar relativity and no spin–orbit coupling. It has an isotropic (Fermi contact) part and a dipolar one, and its principal values include both. The core's polarisation is included for O, and left out for the metals. The nuclear g-factors are 5.586 for ¹H, −0.758 for ¹⁷O, 1.231 for ¹¹⁵In, 1.344 for ⁶⁹Ga and 0.350 for ⁶⁷Zn, from PySCF's table. An atom's spin is that within its own sphere, so the atoms' spins add up to less than one, and H's small sphere holds only about 37% of a neutral H atom's. The spread is the share of the atoms over which the spin lies, by the participation ratio of their spins' sizes. The pattern's standard deviation is that in field of all the ESR lines together, resolved splittings included, from the couplings of all the cell's In, Ga and H, taken as those isotopes, over all directions, at a g of 2 and in a much greater field. It isn't one line's width, and where one nucleus gives most of it, ESR may see separate lines. In, Ga and Zn count as bonded to O within 2.65, 2.35 and 2.5 Å, and to H within 2.45, 2.2 and 2.25, and H to O within 1.3.", "film's_making": "The film is modelled by 8 cubic, periodic and stoichiometric cells of 180 atoms, with no surface and no hydrogen of their own. A learned potential cooled each from a melt, at 10 K/ps from 1,900 to 700 K, at no pressure. r²SCAN relaxed the cells to zero pressure, though a cube keeps a shear stress of about 1 GPa, and aged them: it put a vacancy (neutral, and +2) or a proton at each O, or a hydride beside each metal atom, relaxed, undid that and relaxed again, and kept any form that was over 0.04 eV lower with no O–O or metal–metal bond. A wider search can still find lower ones. A sputtered or ALD film isn't made so, and its structure may differ.", "known_errors": "Such a form is almost never the stable one, and many sites have none. Of about 2,100, 99% lay over the mean of the two neighbouring charges in HSE06, and a neutral H atom by 1.7 to 3.2 eV. In eight small radicals in r²SCAN, each element's largest principal values were on average within 3% of those of PySCF with all electrons. In another, whose spin lies in a p orbital of O, r²SCAN's isotropic part there was 50% too large, and HSE06's 4%. At a Zn with spin in its d shell, the core's term that is left out can exceed the isotropic coupling. In six defects' cells in r²SCAN, four k-points moved the largest isotropic coupling by at most 3%, though in three the gap closed, so a larger cell, which wasn't tried, might not hold the electron so. LAK's and HSE06's values are at r²SCAN's structure, and would differ at their own. No second code has repeated a film.", "lab_check": "Against the largest principal values at ten nuclei, of interstitial Zn in ZnSe, H in CaF₂, muonium in MgO and the radicals ZnH, GaO and InO, HSE06's median miss was 5%, with eight within 30%, which passes our bars of 15% and three quarters. r²SCAN's was 5%, and LAK's 6%. But the only Ga and In among them, in GaO and InO, were 46 and 68% too small in HSE06, 30 and 44% in r²SCAN, and 10 and 12% in LAK. We found no measured coupling of a vacancy, or in a film.", "series": "Hyperfine couplings: oxygen vacancies in amorphous In–Ga oxide (In:Ga = 1:2)", "cell": {"name": "cell 7, site 105", "atoms_with_no_defect": "In24 Ga48 O108", "side_Å": 13.11, "film's_density_g/cm³": 5.82}, "charge": "+1", "metals_about_the_vacant_site_in_the_perfect_film": "Ga3", "atoms_within_4_Å_of_the_defect_or_described_below,_by_their_numbers_in_this_cell,_xyz_in_Å": "the vacant site: 0.00 0.00 0.00; Ga 68: 1.36 0.94 -0.64; Ga 67: -2.01 0.85 0.63; O 86: -2.02 -1.01 0.64; O 151: -1.31 2.22 -0.41; Ga 57: -1.19 -2.46 -0.14; O 135: 1.36 0.07 -2.38; O 78: -1.22 1.09 2.28; O 87: 2.89 -0.17 -0.06; Ga 56: 2.14 -1.84 0.83; Ga 42: -0.05 -0.16 2.97; O 165: 0.48 -2.90 0.72; O 142: 1.58 -0.91 2.45; O 144: 1.11 2.42 1.62; O 160: -0.47 -2.42 -1.92; Ga 29: -0.10 -0.93 -3.05; O 84: -1.50 0.14 -2.92; O 147: 1.65 2.70 -1.00; Ga 49: 0.03 3.30 0.36; O 124: 2.58 -2.58 -0.97; O 129: -0.99 -1.72 3.23; In 22: 2.19 1.55 -3.81; Ga 53: 4.44 0.66 0.57; In 1: -0.19 2.76 3.36", "about_this_form": ["In r²SCAN this form's highest filled level lies over the conduction edge or within 0.6 eV of it, so in a larger cell the band may take its electrons."], "electrons": "one more than O²⁻, OH⁻, H⁻ and H₂ need", "spin's_spread": {"r²SCAN": 0.027, "LAK": 0.026, "HSE06": 0.022}, "atom_with_the_most_spin_in_its_sphere": {"r²SCAN": "Ga 68", "LAK": "Ga 68", "HSE06": "Ga 68"}, "nuclei,_which_are_any_H_and_the_atoms_with_the_most_spin_or_contact_density": [{"nucleus": "⁶⁹Ga of atom 68", "neighbours": "O at 1.82, 1.94 and 1.98 Å; nearest metal Ga at 2.89 Å", "from_the_defect_Å": 1.78, "in_the_perfect_film": "O at 1.85, 1.86, 1.98, 2.08 and 2.10 Å; nearest metal Ga at 2.96 Å", "moved_from_there_Å": 0.15, "spin_in_s,_p_and_d": {"r²SCAN": "0.161 0.110 0.002", "LAK": "0.169 0.111 0.000", "HSE06": "0.170 0.112 0.005"}, "isotropic_coupling_MHz": {"r²SCAN": 3189, "LAK": 3392, "HSE06": 3324}, "principal_values_MHz": {"r²SCAN": [3121, 3123, 3324], "LAK": [3317, 3319, 3538], "HSE06": [3253, 3255, 3465]}}, {"nucleus": "¹⁷O of atom 87", "neighbours_(and_how_many_O_each_metal_has)": "Ga at 1.87 Å (4 O), Ga at 1.98 Å (3 O), Ga at 2.04 Å (5 O), In at 2.40 Å (6 O)", "from_the_defect_Å": 2.9, "in_the_perfect_film": "Ga at 1.86 Å (4 O), Ga at 1.98 Å (5 O), Ga at 2.04 Å (5 O), In at 2.39 Å (6 O)", "moved_from_there_Å": 0.04, "spin_in_s,_p_and_d": {"r²SCAN": "0.011 0.037 0.000", "LAK": "0.010 0.042 0.000", "HSE06": "0.012 0.037 0.000"}, "isotropic_coupling_MHz": {"r²SCAN": -101, "LAK": -100, "HSE06": -106}, "principal_values_MHz": {"r²SCAN": [-94, -94, -117], "LAK": [-92, -92, -115], "HSE06": [-98, -98, -122]}}, {"nucleus": "¹⁷O of atom 135", "neighbours_(and_how_many_O_each_metal_has)": "Ga at 1.89 Å (4 O), Ga at 1.94 Å (3 O), In at 2.23 Å (5 O), In at 2.24 Å (6 O)", "from_the_defect_Å": 2.74, "in_the_perfect_film": "Ga at 1.86 Å (4 O), Ga at 2.10 Å (5 O), In at 2.16 Å (6 O), In at 2.19 Å (6 O)", "moved_from_there_Å": 0.09, "spin_in_s,_p_and_d": {"r²SCAN": "0.007 0.036 0.000", "LAK": "0.007 0.041 0.000", "HSE06": "0.008 0.035 0.000"}, "isotropic_coupling_MHz": {"r²SCAN": -69.6, "LAK": -70.2, "HSE06": -72.5}, "principal_values_MHz": {"r²SCAN": [-62.0, -62.2, -84.6], "LAK": [-62.3, -62.4, -85.8], "HSE06": [-64.7, -65.0, -87.7]}}, {"nucleus": "⁶⁹Ga of atom 53", "neighbours": "O at 1.80, 1.86, 1.87 and 1.87 Å; nearest metal Ga at 3.13 Å", "from_the_defect_Å": 4.53, "in_the_perfect_film": "O at 1.80, 1.85, 1.86 and 1.87 Å; nearest metal Ga at 3.13 Å", "moved_from_there_Å": 0.02, "spin_in_s,_p_and_d": {"r²SCAN": "0.006 0.004 0.001", "LAK": "0.005 0.004 0.001", "HSE06": "0.006 0.004 0.001"}, "isotropic_coupling_MHz": {"r²SCAN": 120, "LAK": 108, "HSE06": 108}, "principal_values_MHz": {"r²SCAN": [117, 118, 126], "LAK": [104, 105, 114], "HSE06": [105, 106, 114]}}, {"nucleus": "¹¹⁵In of atom 22", "neighbours": "O at 2.05, 2.05, 2.13, 2.19 and 2.23 Å; nearest metal Ga at 3.11 Å", "from_the_defect_Å": 4.66, "in_the_perfect_film": "O at 2.08, 2.09, 2.19, 2.20, 2.23 and 2.25 Å; nearest metal Ga at 3.09 Å", "moved_from_there_Å": 0.23, "spin_in_s,_p_and_d": {"r²SCAN": "0.005 0.002 0.001", "LAK": "0.004 0.002 0.001", "HSE06": "0.004 0.002 0.001"}, "isotropic_coupling_MHz": {"r²SCAN": 146, "LAK": 119, "HSE06": 122}, "principal_values_MHz": {"r²SCAN": [144, 144, 151], "LAK": [116, 117, 124], "HSE06": [120, 120, 127]}}, {"nucleus": "¹¹⁵In of atom 1", "neighbours": "O at 2.11, 2.16, 2.18, 2.20, 2.24 and 2.28 Å; nearest metal Ga at 2.95 Å", "from_the_defect_Å": 4.35, "in_the_perfect_film": "O at 2.11, 2.11, 2.11, 2.18 and 2.24 Å; nearest metal Ga at 2.97 Å", "moved_from_there_Å": 0.14, "spin_in_s,_p_and_d": {"r²SCAN": "0.003 0.000 0.000", "LAK": "0.003 0.000 0.000", "HSE06": "0.003 0.000 0.000"}, "isotropic_coupling_MHz": {"r²SCAN": 91.4, "LAK": 71.8, "HSE06": 73.5}, "principal_values_MHz": {"r²SCAN": [91.0, 91.1, 92.0], "LAK": [71.4, 71.4, 72.5], "HSE06": [73.1, 73.2, 74.2]}}], "ESR_pattern's_standard_deviation_mT": {"whole": {"r²SCAN": 130.2, "LAK": 137.2, "HSE06": 134.6}, "without_the_nucleus_that_adds_most": {"r²SCAN": 26.4, "LAK": 21.2, "HSE06": 21.7}}, "run_times": ["r²SCAN single point with spin, and hyperfine couplings, in VASP (179 atoms): 2,073 s on 16 vCPUs (Intel Xeon).", "LAK single point with spin, and hyperfine couplings, in VASP (179 atoms): 1,747 s on 16 vCPUs (Intel Xeon).", "HSE06 single point with spin, and hyperfine couplings, in VASP (179 atoms): 3,814 s on 32 vCPUs (Intel Xeon)."]}